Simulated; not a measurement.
{"material": "Ni₃B on α-Ga₂O₃(0001)", "family": "contacts to zinc oxide and gallium oxide", "design": {"semiconductor": "alpha-Ga2O3", "face": "(0001)", "contact": "Ni3B"}, "name": "Ni₃B on α-Ga₂O₃(0001)", "semiconductor": "alpha-Ga2O3", "semiconductor_face": "(0001)", "contact": "Ni3B", "contact_structure": "relaxed from COD 8102955", "contact_space_group": "Pnma", "spin": "none, so any magnetic order is left out", "terminating_element": null, "segregated_element": null, "method": "Periodic cells of alternating semiconductor and contact, each with two interfaces and its own orientation of the contact, which takes the strain. The learned potential PET-MAD chose each cell's endings and arrangement. Our DFT code then relaxed all but the semiconductor's middle in r²SCAN (PAW, 480 eV). A barrier joins r²SCAN's Fermi level to the bulk's HSE06 band edges through the electrostatic potential in that middle, with spin–orbit coupling in the valence edge. It and the interface energy are means of the cell's two interfaces. The interface energy is against the bulk semiconductor and the strained contact, whose strain energy is the learned potential's, at the chemical potentials given, which are in the middle of any range that is left free, and against the pure element for any added atoms. That with no reservoir has each cell at the potentials that favour it least, of those that the two crystals allow. A relaxation has settled once its forces are under 0.12 eV/Å and the next step promises under 0.03 eV, or once they are under 0.35 eV/Å and two steps have gained under 0.03 eV.", "check_against_measurements": {"summary": "This method failed its comparison with measurements on such contacts. Against published electron barriers of 28 contacts on ZnO and β-Ga₂O₃, it was 0.57 eV off (root mean square), and 0.28 eV too low on average. The difference between two contacts was 0.75 eV off, which is worse than the 0.25 eV of predicting none, as it makes barriers vary with the metal far more than measured ones do. Compounds and interface energies are unchecked. That comparison came before the search was made to favour stoichiometric faces, and a rerun of most of its cases was still worse than predicting none. The calculated gaps of ZnO and β-Ga₂O₃ are only 2.50 and 4.19 eV, against a measured 3.35 (as quoted in Allen's thesis, University of Canterbury, 2008) and 4.88 (as quoted by Mock et al., Physical Review B 96, 245205, 2017), so hole barriers are probably too low. So these values are this method's, and aren't known to be a real contact's.", "properties": {}}, "notes": ["with one cell, the barrier is that of the arrangement found, and another search could give a different one", "every interface is clean and at 0 K; the search lets the outer 3 to 4 Å of each crystal mix, which for a reactive metal can take up most or all of the contact, as that may be only 11 Å thick", "the search is short and can miss the lowest arrangement, and the barriers have no image lowering or band bending", "the k-mesh is shifted to leave out the zone's centre, so states at a band's very edge aren't sampled; a negative barrier means that the Fermi level lies in the band, and its size is rough", "VASP supplied the band edges' small steps from the k-mesh to the true extrema, and the spin–orbit shift", "in choosing the cells, any more or less O than a stoichiometric face has was priced at whichever end of the semiconductor's range of chemical potentials favours it least"], "electron_barrier_eV": 0.81, "hole_barrier_eV": 3.81, "hse06_band_gap_eV": 4.62, "interface_energy_J_per_m2": 1.76, "interface_energy_with_no_reservoir_J_per_m2": 1.95, "values_are": "means over the cells", "cells_without_a_result": 0, "barrier_standard_error_eV": 0.27, "barrier_standard_error_is": "from the 0.27 eV by which such a contact's cells usually scatter", "chemical_potentials_against_the_elements_eV": {"Ga": -2.59, "O": -1.72, "Ni": -0.16, "B": -0.48}, "cells": [{"contact_face": "(010)", "contact_strains_percent": [-0.5, -3.0], "area_angstrom2": 43.0, "formula": "B18Ga40Ni48O60", "electron_barrier_eV": 0.81, "hole_barrier_eV": 3.81, "interface_energy_J_per_m2": 1.76, "k_mesh": [6, 4, 1], "largest_force_eV_per_angstrom": 0.093, "relaxation_settled": true, "thickest_mixed_layer_angstrom": 0.0, "contact_atoms": 66, "contact_atoms_over_3.6_angstrom_from_the_semiconductors": 42, "structure_from_the_learned_potential": {"lattice_angstrom": [[4.984, 0.0, 0.0], [0.0, 8.633, 0.0], [1.314, -1.196, 36.47]], "species": ["Ni", "Ni", "Ni", "Ni", "B", "B", "B", "B", "Ni", "Ni", "Ni", "Ni", "Ni", "Ni", "Ni", "Ni", "B", "Ga", "Ga", "O", "O", "O", "O", "O", "O", "Ga", "Ga", "Ga", "Ga", "O", "O", "O", "O", "O", "O", "Ga", "Ga", "Ga", "Ga", "O", "O", "O", "O", "O", "O", "Ga", "Ga", "Ga", "Ga", "O", "O", "O", "O", "O", "O", "Ga", "Ga", "Ga", "Ga", "O", "O", "O", "O", "O", "O", "Ga", "Ga", "Ga", "Ga", "O", "O", "O", "O", "O", "O", "Ga", "Ga", "Ga", "Ga", "O", "O", "O", "O", "O", "O", "Ga", "Ga", "Ga", "Ga", "O", "O", "O", "O", "O", "O", "Ga", "Ga", "Ga", "Ga", "O", "O", "O", "O", "O", "O", "Ga", "Ga", "Ga", "Ga", "O", "O", "O", "O", "O", "O", "Ga", "Ga", "B", "Ni", "Ni", "Ni", "Ni", "Ni", "Ni", "Ni", "Ni", "B", "B", "B", "B", "Ni", "Ni", "Ni", "Ni", "Ni", "Ni", "Ni", "Ni", "Ni", "Ni", "Ni", "Ni", "B", "B", "B", "B", "Ni", "Ni", "Ni", "Ni", "Ni", "Ni", "Ni", "Ni", "Ni", "Ni", "B", "B", "Ni", "Ni", "B", "B", "Ni", "Ni", "Ni", "Ni"], "cartesian_positions_angstrom": [[4.041, 0.546, -13.364], [1.507, 1.371, -13.363], [3.982, 4.843, -13.358], [1.508, 5.667, -13.342], [4.959, 6.073, -12.186], [2.533, 0.237, -12.177], [2.473, 4.406, -12.177], [0.082, 1.676, -12.08], [3.269, 2.605, -12.106], [0.712, 3.515, -12.086], [3.186, 7.015, -11.999], [0.764, 7.9, -11.981], [3.921, 4.884, -10.914], [3.991, 0.56, -10.881], [1.365, 5.574, -10.893], [1.592, 1.3, -10.787], [4.617, 6.946, -10.558], [4.967, 2.926, -9.763], [2.365, 7.301, -9.743], [4.292, 7.158, -9.164], [4.063, 1.393, -9.048], [1.636, 0.177, -9.014], [4.135, 4.444, -8.976], [1.683, 2.799, -8.964], [1.569, 5.747, -8.923], [2.472, 4.29, -8.072], [0.001, 0.058, -8.017], [2.478, 1.473, -7.706], [0.013, 5.714, -7.628], [3.429, 0.001, -6.813], [0.735, 7.305, -6.78], [3.275, 5.654, -6.766], [3.254, 2.983, -6.752], [0.776, 1.314, -6.713], [0.972, 4.319, -6.721], [-0.006, 2.871, -5.894], [2.491, 7.197, -5.917], [4.992, -0.001, -5.264], [2.489, 4.314, -5.28], [1.749, 8.497, -4.507], [4.22, 1.563, -4.5], [1.51, 2.874, -4.491], [4.226, 4.188, -4.499], [1.734, 5.892, -4.509], [4.007, 7.194, -4.509], [2.492, 1.439, -3.657], [0.0, 5.755, -3.657], [0.0, 2.878, -3.064], [2.492, 7.194, -3.064], [0.757, 4.445, -2.24], [3.249, 2.75, -2.24], [0.979, 1.439, -2.24], [3.249, 0.128, -2.24], [0.757, 7.066, -2.24], [3.471, 5.755, -2.24], [2.492, 4.316, -1.417], [0.0, 0.0, -1.417], [2.492, 1.439, -0.823], [0.0, 5.755, -0.823], [4.228, 1.311, 0.0], [1.736, 3.006, 0.0], [4.005, 4.316, 0.0], [1.736, 5.627, 0.0], [4.228, 7.322, 0.0], [1.513, 8.633, 0.0], [0.0, 2.878, 0.823], [2.492, 7.194, 0.823], [2.492, 4.316, 1.417], [4.984, 8.633, 1.417], [3.249, 5.884, 2.24], [0.757, 4.188, 2.24], [3.471, 2.878, 2.24], [0.757, 1.567, 2.24], [3.249, 8.505, 2.24], [0.979, 7.194, 2.24], [0.0, 5.755, 3.064], [2.492, 1.439, 3.064], [0.0, 2.878, 3.657], [2.492, 7.194, 3.657], [1.732, 2.744, 4.501], [4.23, 4.443, 4.499], [1.516, 5.761, 4.502], [4.225, 7.066, 4.503], [1.741, 0.126, 4.506], [4.007, 1.442, 4.505], [2.492, 4.314, 5.29], [4.985, 8.634, 5.299], [0.002, 5.756, 5.894], [2.493, 1.439, 5.901], [0.985, 4.319, 6.732], [3.253, 3.006, 6.745], [3.259, 5.632, 6.744], [0.744, 7.33, 6.751], [3.472, 8.632, 6.755], [0.761, 1.304, 6.758], [2.485, 7.194, 7.502], [0.006, 2.882, 7.522], [2.501, 4.324, 8.128], [0.002, 8.631, 8.155], [1.718, 5.879, 8.956], [1.526, 2.878, 8.966], [4.224, 4.209, 8.998], [4.203, 1.541, 9.014], [1.759, 8.522, 9.024], [4.053, 7.195, 9.06], [2.481, 1.48, 9.866], [0.017, 5.721, 9.944], [2.492, 7.134, 10.256], [0.024, 2.905, 10.315], [0.932, 1.449, 11.168], [0.811, 4.396, 11.214], [3.348, 2.747, 11.227], [0.859, 7.015, 11.26], [3.419, 5.801, 11.287], [3.189, 0.032, 11.407], [0.126, 8.527, 11.975], [2.517, 4.268, 11.998], [2.856, 0.232, 12.8], [0.897, 5.884, 13.022], [1.13, 1.611, 13.136], [3.481, 6.624, 13.122], [3.557, 2.3, 13.159], [1.728, 7.914, 14.223], [4.292, 0.169, 14.241], [1.785, 3.664, 14.331], [4.21, 4.581, 14.348], [2.408, 5.504, 14.318], [0.021, 2.778, 14.42], [4.941, 6.941, 14.417], [2.518, 1.109, 14.428], [0.984, 1.515, 15.586], [3.496, 2.338, 15.601], [0.986, 5.811, 15.604], [3.434, 6.635, 15.605], [0.324, 7.972, 16.401], [0.33, 3.674, 16.441], [2.817, 0.169, 16.404], [2.817, 4.479, 16.459], [2.044, 2.405, 17.683], [2.043, 6.737, 17.689], [4.538, 1.408, 17.671], [4.531, 5.742, 17.693], [1.334, 0.55, 17.662], [1.331, 4.888, 17.702], [3.826, 7.594, 17.666], [3.826, 3.261, 17.696], [2.814, 0.152, 18.929], [2.817, 4.472, 18.952], [0.32, 7.99, 18.928], [0.323, 3.677, 18.948], [0.99, 1.515, 19.761], [0.993, 5.836, 19.782], [3.484, 2.308, 19.765], [3.487, 6.628, 19.784], [4.258, 0.245, 21.016], [4.252, 4.579, 21.04], [4.966, 2.725, 21.019], [4.966, 7.026, 21.046], [1.765, 7.881, 21.021], [1.765, 3.579, 21.029], [2.475, 1.098, 21.013], [2.472, 5.433, 21.05], [3.476, 2.312, 22.272], [3.481, 6.646, 22.31], [0.987, 1.505, 22.255], [0.988, 5.816, 22.308]]}, "structure_relaxed_in_r2scan": {"lattice_angstrom": [[4.984, 0.0, 0.0], [0.0, 8.633, 0.0], [1.318, -1.19, 36.469]], "species": ["Ni", "Ni", "Ni", "Ni", "B", "B", "B", "B", "Ni", "Ni", "Ni", "Ni", "Ni", "Ni", "Ni", "Ni", "B", "Ga", "Ga", "O", "O", "O", "O", "O", "O", "Ga", "Ga", "Ga", "Ga", "O", "O", "O", "O", "O", "O", "Ga", "Ga", "Ga", "Ga", "O", "O", "O", "O", "O", "O", "Ga", "Ga", "Ga", "Ga", "O", "O", "O", "O", "O", "O", "Ga", "Ga", "Ga", "Ga", "O", "O", "O", "O", "O", "O", "Ga", "Ga", "Ga", "Ga", "O", "O", "O", "O", "O", "O", "Ga", "Ga", "Ga", "Ga", "O", "O", "O", "O", "O", "O", "Ga", "Ga", "Ga", "Ga", "O", "O", "O", "O", "O", "O", "Ga", "Ga", "Ga", "Ga", "O", "O", "O", "O", "O", "O", "Ga", "Ga", "Ga", "Ga", "O", "O", "O", "O", "O", "O", "Ga", "Ga", "B", "Ni", "Ni", "Ni", "Ni", "Ni", "Ni", "Ni", "Ni", "B", "B", "B", "B", "Ni", "Ni", "Ni", "Ni", "Ni", "Ni", "Ni", "Ni", "Ni", "Ni", "Ni", "Ni", "B", "B", "B", "B", "Ni", "Ni", "Ni", "Ni", "Ni", "Ni", "Ni", "Ni", "Ni", "Ni", "B", "B", "Ni", "Ni", "B", "B", "Ni", "Ni", "Ni", "Ni"], "cartesian_positions_angstrom": [[4.033, 0.542, -13.36], [1.507, 1.36, -13.365], [3.97, 4.846, -13.354], [1.498, 5.647, -13.339], [4.953, 6.072, -12.186], [2.521, 0.229, -12.177], [2.47, 4.404, -12.152], [0.076, 1.666, -12.087], [3.261, 2.606, -12.103], [0.708, 3.508, -12.068], [3.183, 7.012, -11.974], [0.743, 7.903, -11.973], [3.924, 4.896, -10.904], [3.977, 0.563, -10.878], [1.354, 5.57, -10.888], [1.594, 1.318, -10.798], [4.613, 6.948, -10.53], [4.968, 2.93, -9.767], [2.361, 7.302, -9.751], [4.295, 7.152, -9.11], [4.07, 1.394, -9.001], [1.656, 0.172, -8.969], [4.135, 4.435, -8.938], [1.675, 2.796, -8.912], [1.571, 5.756, -8.888], [2.467, 4.293, -8.066], [0.013, 0.052, -8.012], [2.489, 1.471, -7.702], [0.011, 5.716, -7.638], [3.441, 0.002, -6.777], [0.734, 7.303, -6.741], [3.282, 5.651, -6.729], [3.252, 2.983, -6.719], [0.78, 1.31, -6.684], [0.968, 4.328, -6.689], [-0.002, 2.872, -5.897], [2.49, 7.196, -5.917], [4.991, -0.0, -5.27], [2.492, 4.315, -5.285], [1.744, 8.498, -4.483], [4.225, 1.561, -4.476], [1.511, 2.879, -4.469], [4.223, 4.186, -4.474], [1.738, 5.888, -4.483], [4.008, 7.2, -4.481], [2.492, 1.439, -3.657], [0.0, 5.755, -3.657], [0.0, 2.878, -3.064], [2.492, 7.194, -3.064], [0.757, 4.445, -2.24], [3.249, 2.75, -2.24], [0.979, 1.439, -2.24], [3.249, 0.128, -2.24], [0.757, 7.066, -2.24], [3.471, 5.755, -2.24], [2.492, 4.316, -1.417], [0.0, 0.0, -1.417], [2.492, 1.439, -0.823], [0.0, 5.755, -0.823], [4.228, 1.311, 0.0], [1.736, 3.006, 0.0], [4.005, 4.316, 0.0], [1.736, 5.627, 0.0], [4.228, 7.322, 0.0], [1.513, 8.633, 0.0], [0.0, 2.878, 0.823], [2.492, 7.194, 0.823], [2.492, 4.316, 1.417], [4.984, 8.633, 1.417], [3.249, 5.884, 2.24], [0.757, 4.188, 2.24], [3.471, 2.878, 2.24], [0.757, 1.567, 2.24], [3.249, 8.505, 2.24], [0.979, 7.194, 2.24], [0.0, 5.755, 3.064], [2.492, 1.439, 3.064], [0.0, 2.878, 3.657], [2.492, 7.194, 3.657], [1.735, 2.747, 4.48], [4.226, 4.444, 4.478], [1.514, 5.758, 4.482], [4.228, 7.067, 4.48], [1.736, 0.126, 4.484], [4.006, 1.439, 4.484], [2.491, 4.314, 5.298], [4.983, 8.633, 5.307], [0.001, 5.754, 5.899], [2.491, 1.437, 5.904], [0.981, 4.314, 6.709], [3.255, 3.007, 6.715], [3.253, 5.631, 6.718], [0.749, 7.328, 6.726], [3.469, 8.627, 6.726], [0.754, 1.305, 6.728], [2.487, 7.192, 7.511], [0.001, 2.878, 7.529], [2.496, 4.319, 8.138], [0.003, 8.628, 8.161], [1.713, 5.881, 8.926], [1.525, 2.865, 8.933], [4.228, 4.21, 8.961], [4.197, 1.54, 8.974], [1.76, 8.522, 8.984], [4.036, 7.189, 9.02], [2.482, 1.475, 9.882], [0.004, 5.721, 9.946], [2.48, 7.138, 10.254], [0.026, 2.899, 10.312], [0.922, 1.436, 11.132], [0.82, 4.396, 11.158], [3.343, 2.756, 11.184], [0.838, 7.02, 11.212], [3.407, 5.797, 11.243], [3.182, 0.036, 11.354], [0.129, 8.522, 11.993], [2.512, 4.261, 12.013], [2.862, 0.236, 12.776], [0.896, 5.867, 13.042], [1.139, 1.615, 13.133], [3.497, 6.623, 13.123], [3.553, 2.289, 13.15], [1.748, 7.914, 14.217], [4.294, 0.173, 14.219], [1.785, 3.674, 14.314], [4.215, 4.578, 14.346], [2.415, 5.516, 14.329], [0.022, 2.78, 14.398], [4.954, 6.955, 14.421], [2.523, 1.111, 14.431], [0.993, 1.535, 15.584], [3.506, 2.336, 15.6], [0.985, 5.822, 15.609], [3.442, 6.64, 15.604], [0.321, 7.996, 16.393], [0.329, 3.684, 16.439], [2.81, 0.168, 16.403], [2.812, 4.482, 16.455], [2.038, 2.419, 17.68], [2.038, 6.741, 17.686], [4.531, 1.408, 17.671], [4.526, 5.742, 17.696], [1.336, 0.558, 17.664], [1.329, 4.89, 17.706], [3.828, 7.599, 17.664], [3.825, 3.268, 17.693], [2.812, 0.146, 18.931], [2.812, 4.469, 18.956], [0.318, 7.999, 18.926], [0.319, 3.686, 18.95], [0.998, 1.522, 19.757], [0.998, 5.846, 19.781], [3.491, 2.305, 19.764], [3.492, 6.625, 19.786], [4.268, 0.249, 21.016], [4.263, 4.584, 21.042], [4.969, 2.724, 21.02], [4.966, 7.026, 21.048], [1.772, 7.883, 21.026], [1.772, 3.573, 21.032], [2.481, 1.102, 21.008], [2.474, 5.433, 21.049], [3.481, 2.309, 22.274], [3.488, 6.63, 22.32], [0.998, 1.511, 22.259], [0.999, 5.824, 22.31]]}}], "notes_on_the_results": {"notes": ["the search could add or remove atoms at the chemical potentials given, as if from a reservoir, and the interface energy includes what that gained; had the two crystals been their only source, with pure elements left over, the same cells would give 1.95 J/m², or less if those elements reacted in turn"]}, "run_times": ["structure search with the learned potential PET-MAD (166 atoms): 798 s on 16 vCPUs (AMD EPYC).", "r²SCAN relaxation in our DFT code (166 atoms): 343 s on 16 vCPUs (Intel Xeon).", "r²SCAN single point in our DFT code (166 atoms): 1,910 s on 16 vCPUs (Intel Xeon)."]}